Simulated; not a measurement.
{"formula": "Na8Si7O18", "space_group": "R-3m", "property": "spin–orbit splittings at the band edges", "method": {"name": "r²SCAN with spin–orbit coupling", "program": "dft", "known_error": "In our tests on 11 semiconductors with no atom heavier than tellurium, r²SCAN's split-off energies were typically 5% under the measured ones (in Carrier and Wei, arXiv:cond-mat/0403409), while its gaps are usually too narrow, and its spin splittings have had only one test against measurement (Sakano et al., arXiv:1205.3005)."}, "notes": ["The bands, and so the gap, were made self-consistent with spin–orbit coupling, with no atom moved.", "The crystal has an inversion, which with time reversal keeps every level twofold, so no band's spins are split.", "Coordinates of k are in the reciprocal axes of the conventional cell.", "The remaining notes are on the crystal's structure and ground state.", "The measured crystal that matches it was made under high pressure, and may be only metastable at normal pressure.", "The gap in r²SCAN is typically 20 to 30% too narrow, by our tests."], "values": {"r²SCAN_gap_without_the_coupling_eV": 5.4, "r²SCAN_gap_with_the_coupling_eV": 5.4, "valence_top_at": "zone-boundary point k = (0, 0.5, 1)", "conduction_bottom_at": "Γ", "valence_spin_splitting_meV": 0, "valence_spin_splitting_coefficient_α_eV_Å": 0, "conduction_spin_splitting_meV": 0, "conduction_spin_splitting_coefficient_α_eV_Å": 0}, "structure": {"cell": {"a": 9.896, "c": 12.995}, "sites": [["Na", "6c", 0, 0, 0.2349], ["Na", "9d", 0.5, 0, 0.5], ["Na", "9e", 0.5, 0, 0], ["Si", "3a", 0, 0, 0], ["Si", "18h", 0.1557, 0.8443, 0.5724], ["O", "18g", 0.2655, 0, 0.5], ["O", "18h", 0.0834, 0.9166, 0.0854], ["O", "18h", 0.1105, 0.8895, 0.6775]], "relaxed_in": "r²SCAN", "starting_structure": "a measured one from the Crystallography Open Database"}, "ground_state": {"method": "r²SCAN", "program": "dft", "energy_above_hull_meV_per_atom": 30, "magnetic_order": "none"}, "notes_on_the_results": {"notes": ["Without the coupling, neither edge is a threefold level that lies clear of the other bands, so no split-off energy is given."]}, "run_times": {"this_property": ["r²SCAN+SOC single point with band energies (33 atoms, 32 k-points, with a search for the band edges over many further k-points): 21 s on 16 vCPUs (AMD EPYC)."]}}